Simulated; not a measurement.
{"material": "amorphous BeO on monolayer WS₂", "family": "amorphous insulators on monolayer channels", "design": {"channel": "WS2", "host": "Be", "guest": null, "share": 0.5, "nitrogen": 0}, "what": "one periodic stack of amorphous BeO and monolayer WS₂, with two interfaces", "formula": "Be84W12H8O88S24", "method": "A stack is periodic, with one perfect trigonal prismatic sheet of 12 formula units between the two faces of a film of the insulator. The film was melted and quenched alone by the learned potential PET-MAD, with every mass set to 25 u, and four hydrogens on each face, which extra anions balance (two H₂O in an oxide). Restraints kept it within 21 Å, the anions apart, and each hydrogen on an anion near its face. That potential, with D3's dispersion, laid the sheet on the film and set the stack's height. Then r²SCAN+rVV10 relaxed its atoms for up to about eight steps at Γ, and r²SCAN at one other k-point lined up the sheet and the film's middle by the potentials at their atoms. The insulator's edges are medians over 6 cells of the glass alone, which PET-MAD quenched and r²SCAN relaxed. They are from PBE0 with 1/ε∞ of exact exchange, in one snapshot of PET-MAD's zero-point and 300 K vibrations. The sheet is cut from the 2H crystal, as r²SCAN+rVV10 relaxes that. Its edges are the free sheet's in HSE06, each moved as spin–orbit coupling moves r²SCAN's. The code is our DFT code, but for the crystal, the spin–orbit shifts and the glass's ε∞, which are VASP's.", "check_against_measurements": {"summary": "This method failed its check, against 20 barriers for holes by photoemission on MoS₂ and WS₂ of one or more layers. A change of insulator was 1.31 eV off (root mean square), where 0.5 was allowed and predicting no change gives 1.28. The values were 1.0 eV off, and the worst, one each of TiO₂ and ZnO, 2.5 eV. Three changes of channel on silica were 0.95 eV off, against 0.57. Six conduction edges by internal photoemission were from 0.4 eV too low to 1.4 eV too high. These figures are from before hydrogen was tethered to the anions in the melt. The channel's gap, which the barrier for electrons subtracts, is unchecked, as are the density, the permittivity and the bonds.", "properties": {}}, "caveats": ["The barriers rest on the dipoles of the film's faces, which the potential and the assumed amount of hydrogen set, and the standard errors leave that out. The potential feels no long-range field, and nothing keeps a film unpolarised. So a stack's barriers are for the film's middle, between faces whose own can differ by 2 eV. An insulator that is grown on a sheet may meet it quite differently, and its screening of the sheet's gap isn't included.", "A stack has a gap if r²SCAN gives it over 0.3 eV at its one k-point. The others are averaged in, and the mean is unsound if they are the majority.", "By our own rule, a cell is partly crystallised if its cations' strongest Bragg peak is over half a perfect crystal's. Glassy ones have 0.15 to 0.4 of it, and some lie between.", "The hybrid's gaps of these glasses can miss those of real films by about 2 eV either way. Silica's is 9.9 eV against a measured 8.9 (Afanas'ev and Stesmans, 2000).", "The quick quench leaves defects in some films, such as molecules of water, or silicon with under four anions."], "this_stack": {"electron_barrier_ev": 2.992, "hole_barrier_ev": 3.254, "r2scan_gap_at_one_k_point_ev": 2.426}, "mean_of_all_stacks": {"electron_barrier_ev": 3.694, "hole_barrier_ev": 2.551, "percent_with_a_gap": 100.0}, "partly_crystallised": false, "strongest_bragg_peak_of_the_cations": 0.226, "closest_pair_across_without_hydrogen": {"atoms": "S–Be", "angstrom": 2.79}, "hydrogens_on_no_anion": 0, "oxygens_with_two_or_more_hydrogens": 1, "quench_ps": 15.6, "structure_from_learned_potential": {"lattice_angstrom": [[10.97, 0.0, 0.0], [-5.485, 9.5, 0.0], [0.0, 0.0, 22.89]], "sites_fractional": [["W", 0.1891, 0.6688, 0.0504], ["S", 0.8544, 0.3338, 0.9821], ["S", 0.8559, 0.3372, 0.1189], ["W", 0.3565, 0.0032, 0.0505], ["S", 0.0228, 0.6682, 0.981], ["S", 0.0218, 0.6706, 0.1172], ["W", 0.1898, 0.1698, 0.0501], ["S", 0.8554, 0.8361, 0.9804], ["S", 0.8553, 0.8339, 0.1165], ["W", 0.3547, 0.5019, 0.0499], ["S", 0.0216, 0.1693, 0.9823], ["S", 0.0219, 0.1683, 0.1182], ["W", 0.5215, 0.8356, 0.0507], ["S", 0.1876, 0.5016, 0.9819], ["S", 0.189, 0.5026, 0.1187], ["W", 0.5223, 0.3356, 0.0501], ["S", 0.1905, 0.004, 0.9813], ["S", 0.1888, 0.0028, 0.1172], ["W", 0.6889, 0.6684, 0.0484], ["S", 0.3561, 0.336, 0.982], ["S", 0.356, 0.3365, 0.1187], ["W", 0.8545, 0.0013, 0.0497], ["S", 0.5205, 0.6693, 0.9813], ["S", 0.5234, 0.6684, 0.1173], ["W", 0.6885, 0.1685, 0.0511], ["S", 0.3542, 0.8359, 0.983], ["S", 0.3556, 0.8359, 0.1191], ["W", 0.8553, 0.5017, 0.0494], ["S", 0.5232, 0.1689, 0.9821], ["S", 0.5222, 0.1699, 0.1193], ["W", 0.0227, 0.8363, 0.0486], ["S", 0.6886, 0.501, 0.9808], ["S", 0.6902, 0.5036, 0.117], ["W", 0.0217, 0.3361, 0.0504], ["S", 0.6869, 0.0018, 0.9827], ["S", 0.6888, 0.0008, 0.1192], ["O", 0.445, 0.1316, 0.3838], ["Be", 0.4524, 0.7525, 0.3083], ["O", 0.603, 0.5471, 0.2356], ["Be", 0.4354, 0.8015, 0.4641], ["Be", 0.3699, 0.4488, 0.6028], ["O", 0.9232, 0.4746, 0.3156], ["O", 0.9472, 0.1818, 0.7893], ["O", 0.4655, 0.8277, 0.8644], ["O", 0.4191, 0.2848, 0.474], ["O", 0.7453, 0.065, 0.8516], ["Be", 0.3753, 0.7766, 0.7282], ["O", 0.9306, 0.0451, 0.5976], ["Be", 0.619, 0.0499, 0.3121], ["O", 0.75, 0.2768, 0.7905], ["Be", 0.4379, 0.0308, 0.5345], ["O", 0.5067, 0.5168, 0.4134], ["Be", 0.5138, 0.3807, 0.7303], ["O", 0.299, 0.9708, 0.6643], ["O", 0.7878, 0.8159, 0.2511], ["O", 0.8482, 0.9097, 0.7939], ["O", 0.1721, 0.7502, 0.2479], ["O", 0.755, 0.7011, 0.4256], ["Be", 0.0856, 0.155, 0.5756], ["Be", 0.6733, 0.8561, 0.2596], ["O", 0.6777, 0.8321, 0.5965], ["Be", 0.7815, 0.4224, 0.7737], ["Be", 0.0816, 0.8179, 0.3551], ["Be", 0.002, 0.5111, 0.3749], ["O", 0.6716, 0.4365, 0.5718], ["O", 0.3914, 0.6713, 0.7665], ["Be", 0.4803, 0.5774, 0.3574], ["Be", 0.0883, 0.1763, 0.331], ["Be", 0.3882, 0.3966, 0.4513], ["Be", 0.1154, 0.3701, 0.6336], ["O", 0.725, 0.0049, 0.2862], ["Be", 0.4192, 0.1231, 0.7046], ["O", 0.8464, 0.6727, 0.5343], ["O", 0.5542, 0.7357, 0.3518], ["O", 0.2254, 0.9342, 0.3342], ["Be", 0.9588, 0.4943, 0.5461], ["Be", 0.7926, 0.7532, 0.4932], ["Be", 0.6092, 0.1529, 0.7786], ["O", 0.0705, 0.2924, 0.5612], ["Be", 0.3336, 0.2185, 0.5309], ["Be", 0.1743, 0.0028, 0.5076], ["O", 0.3999, 0.4815, 0.3051], ["Be", 0.9571, 0.7697, 0.6585], ["O", 0.996, 0.2541, 0.6736], ["O", 0.9786, 0.3642, 0.8576], ["Be", 0.9666, 0.665, 0.7561], ["O", 0.0578, 0.7123, 0.6955], ["Be", 0.74, 0.7531, 0.7841], ["O", 0.097, 0.8473, 0.4878], ["Be", 0.9999, 0.7841, 0.543], ["O", 0.5112, 0.7384, 0.2473], ["O", 0.6752, 0.45, 0.7376], ["O", 0.9914, 0.563, 0.4861], ["Be", 0.3042, 0.2559, 0.6447], ["O", 0.9476, 0.558, 0.6031], ["Be", 0.5371, 0.214, 0.3289], ["O", 0.4455, 0.2706, 0.6772], ["Be", 0.484, 0.0228, 0.4086], ["O", 0.5139, 0.0613, 0.8293], ["Be", 0.2256, 0.5162, 0.4444], ["O", 0.0518, 0.8917, 0.2303], ["O", 0.5489, 0.1014, 0.7169], ["Be", 0.2034, 0.0852, 0.7568], ["Be", 0.8443, 0.5495, 0.2998], ["O", 0.43, 0.449, 0.7507], ["O", 0.8612, 0.9154, 0.4975], ["O", 0.0526, 0.8645, 0.602], ["Be", 0.8531, 0.06, 0.3301], ["O", 0.396, 0.3265, 0.5831], ["Be", 0.0709, 0.7072, 0.4573], ["Be", 0.2969, 0.8573, 0.2982], ["O", 0.698, 0.4425, 0.4574], ["Be", 0.6254, 0.8711, 0.3941], ["O", 0.1815, 0.2878, 0.8624], ["O", 0.4893, 0.9612, 0.5834], ["Be", 0.1911, 0.8648, 0.7211], ["Be", 0.0308, 0.7408, 0.2305], ["O", 0.2919, 0.6779, 0.4495], ["O", 0.5869, 0.1878, 0.5092], ["O", 0.4582, 0.9761, 0.2764], ["Be", 0.9012, 0.2248, 0.5249], ["O", 0.6466, 0.6974, 0.7169], ["Be", 0.0598, 0.5965, 0.6497], ["Be", 0.6376, 0.9674, 0.5982], ["O", 0.5702, 0.7964, 0.4576], ["Be", 0.8786, 0.027, 0.4512], ["Be", 0.8107, 0.572, 0.5966], ["O", 0.8548, 0.7073, 0.7613], ["Be", 0.5484, 0.321, 0.6182], ["Be", 0.5864, 0.9885, 0.8558], ["O", 0.9776, 0.2135, 0.3505], ["O", 0.6138, 0.6256, 0.5162], ["Be", 0.01, 0.9835, 0.6337], ["O", 0.3083, 0.0513, 0.5483], ["O", 0.1737, 0.1998, 0.7409], ["O", 0.1694, 0.1121, 0.6273], ["O", 0.2356, 0.196, 0.3441], ["O", 0.848, 0.3381, 0.5298], ["Be", 0.5592, 0.2899, 0.4686], ["O", 0.9528, 0.8335, 0.3423], ["O", 0.9111, 0.8893, 0.6822], ["Be", 0.8459, 0.4228, 0.4643], ["Be", 0.124, 0.2675, 0.4953], ["O", 0.1931, 0.6153, 0.8337], ["O", 0.5817, 0.9851, 0.3779], ["Be", 0.5892, 0.6645, 0.4522], ["Be", 0.8104, 0.3314, 0.342], ["Be", 0.5928, 0.4505, 0.287], ["Be", 0.6224, 0.0647, 0.5], ["O", 0.6315, 0.2375, 0.6207], ["O", 0.7451, 0.0614, 0.5323], ["O", 0.8655, 0.3529, 0.4079], ["O", 0.7076, 0.5148, 0.3364], ["Be", 0.9854, 0.3039, 0.4043], ["Be", 0.6822, 0.5376, 0.4032], ["O", 0.2549, 0.4017, 0.4678], ["O", 0.4791, 0.2957, 0.2949], ["O", 0.158, 0.5364, 0.6369], ["O", 0.317, 0.7412, 0.3321], ["O", 0.1061, 0.9259, 0.755], ["O", 0.9663, 0.1988, 0.463], ["Be", 0.2742, 0.3665, 0.7304], ["O", 0.164, 0.4043, 0.7655], ["Be", 0.5666, 0.6906, 0.5663], ["Be", 0.945, 0.8809, 0.7511], ["O", 0.1582, 0.1399, 0.5142], ["O", 0.812, 0.9552, 0.3892], ["Be", 0.7558, 0.6686, 0.2363], ["O", 0.937, 0.5371, 0.7902], ["Be", 0.8813, 0.1235, 0.645], ["Be", 0.5083, 0.6138, 0.7617], ["Be", 0.3943, 0.9121, 0.6376], ["Be", 0.3618, 0.324, 0.314], ["Be", 0.3193, 0.6355, 0.6303], ["O", 0.9897, 0.0569, 0.2846], ["Be", 0.2251, 0.6694, 0.3858], ["O", 0.6746, 0.2173, 0.3166], ["O", 0.3764, 0.7767, 0.6634], ["O", 0.1218, 0.4769, 0.3932], ["Be", 0.0484, 0.2372, 0.7351], ["O", 0.3537, 0.117, 0.7676], ["Be", 0.649, 0.1463, 0.6647], ["O", 0.0812, 0.6898, 0.3893], ["Be", 0.8378, 0.8239, 0.3824], ["Be", 0.495, 0.5902, 0.2537], ["Be", 0.8431, 0.2339, 0.8273], ["Be", 0.9419, 0.8915, 0.2774], ["O", 0.6047, 0.6599, 0.8217], ["Be", 0.0303, 0.5114, 0.8329], ["Be", 0.7331, 0.6063, 0.7156], ["Be", 0.244, 0.5513, 0.7864], ["O", 0.2675, 0.3803, 0.6556], ["O", 0.7934, 0.6529, 0.6487], ["O", 0.4614, 0.9572, 0.4739], ["Be", 0.8422, 0.0351, 0.8127], ["Be", 0.69, 0.5313, 0.5179], ["Be", 0.3319, 0.7526, 0.821], ["Be", 0.0689, 0.3153, 0.8231], ["Be", 0.2955, 0.0875, 0.355], ["Be", 0.6958, 0.296, 0.5602], ["Be", 0.8058, 0.9525, 0.5534], ["O", 0.8755, 0.6323, 0.2423], ["O", 0.4167, 0.6024, 0.5909], ["Be", 0.7432, 0.7788, 0.6612], ["O", 0.7246, 0.0646, 0.6498], ["O", 0.3098, 0.8495, 0.7679], ["Be", 0.383, 0.0057, 0.793], ["Be", 0.2177, 0.9983, 0.6119], ["H", 0.1711, 0.6625, 0.252], ["H", 0.4706, 0.9912, 0.2349], ["H", 0.147, 0.9624, 0.2389], ["H", 0.9669, 0.0877, 0.2489], ["H", 0.1441, 0.2268, 0.8962], ["H", 0.4582, 0.7726, 0.8982], ["H", 0.23, 0.2554, 0.8369], ["H", 0.5839, 0.7074, 0.8517]]}, "structure_after_r2scan": {"lattice_angstrom": [[10.97, 0.0, 0.0], [-5.485, 9.5, 0.0], [0.0, 0.0, 22.89]], "sites_fractional": [["W", 0.1599, 0.5689, 0.0473], ["S", 0.8266, 0.2357, 0.9788], ["S", 0.8269, 0.2356, 0.1161], ["W", 0.3275, 0.9012, 0.0461], ["S", 0.9932, 0.5683, 0.9783], ["S", 0.9933, 0.5691, 0.1157], ["W", 0.1604, 0.0687, 0.0464], ["S", 0.8262, 0.7349, 0.978], ["S", 0.826, 0.7351, 0.1147], ["W", 0.3261, 0.4016, 0.0468], ["S", 0.9935, 0.0696, 0.978], ["S", 0.9936, 0.0685, 0.1153], ["W", 0.493, 0.7352, 0.0467], ["S", 0.1596, 0.4029, 0.9789], ["S", 0.1601, 0.402, 0.1159], ["W", 0.4939, 0.2354, 0.0469], ["S", 0.1603, 0.9017, 0.9775], ["S", 0.1623, 0.9022, 0.1137], ["W", 0.6593, 0.5679, 0.0467], ["S", 0.3275, 0.2355, 0.9782], ["S", 0.3265, 0.2348, 0.1154], ["W", 0.8267, 0.9022, 0.0467], ["S", 0.4927, 0.5682, 0.978], ["S", 0.4921, 0.5684, 0.1149], ["W", 0.6611, 0.0689, 0.0473], ["S", 0.3254, 0.7334, 0.9784], ["S", 0.3274, 0.7358, 0.1156], ["W", 0.8265, 0.4019, 0.0472], ["S", 0.495, 0.0688, 0.9784], ["S", 0.4932, 0.0679, 0.1154], ["W", 0.9935, 0.7351, 0.0465], ["S", 0.6603, 0.4017, 0.9781], ["S", 0.6596, 0.4019, 0.1157], ["W", 0.993, 0.2357, 0.0471], ["S", 0.6604, 0.9021, 0.9785], ["S", 0.6603, 0.9015, 0.1156], ["O", 0.4526, 0.1503, 0.3843], ["Be", 0.4598, 0.7703, 0.3073], ["O", 0.6175, 0.5667, 0.2361], ["Be", 0.443, 0.824, 0.4649], ["Be", 0.3615, 0.4731, 0.6013], ["O", 0.9331, 0.4925, 0.3146], ["O", 0.9448, 0.2019, 0.7906], ["O", 0.4748, 0.8473, 0.86], ["O", 0.424, 0.3027, 0.4739], ["O", 0.7433, 0.0859, 0.853], ["Be", 0.3782, 0.7983, 0.7297], ["O", 0.9372, 0.0653, 0.5988], ["Be", 0.6254, 0.0678, 0.3126], ["O", 0.7497, 0.2963, 0.7911], ["Be", 0.4432, 0.0552, 0.5366], ["O", 0.5131, 0.5362, 0.4138], ["Be", 0.5153, 0.3977, 0.73], ["O", 0.3033, 0.9935, 0.6651], ["O", 0.7985, 0.8377, 0.2493], ["O", 0.8506, 0.9309, 0.7964], ["O", 0.185, 0.7748, 0.2458], ["O", 0.7619, 0.7207, 0.4269], ["Be", 0.0922, 0.1768, 0.5763], ["Be", 0.6823, 0.8756, 0.2585], ["O", 0.6822, 0.8505, 0.5977], ["Be", 0.7849, 0.4417, 0.773], ["Be", 0.0883, 0.8395, 0.3561], ["Be", 0.0094, 0.5318, 0.3745], ["O", 0.6752, 0.4552, 0.5765], ["O", 0.3902, 0.6863, 0.7645], ["Be", 0.4878, 0.597, 0.3573], ["Be", 0.096, 0.1983, 0.3316], ["Be", 0.3937, 0.4156, 0.4514], ["Be", 0.1183, 0.3914, 0.6367], ["O", 0.7317, 0.0231, 0.2866], ["Be", 0.4236, 0.1428, 0.7028], ["O", 0.8493, 0.6934, 0.5365], ["O", 0.5614, 0.7552, 0.3518], ["O", 0.2328, 0.9536, 0.335], ["Be", 0.9681, 0.5176, 0.5476], ["Be", 0.7975, 0.7736, 0.4941], ["Be", 0.6082, 0.1722, 0.7803], ["O", 0.0755, 0.313, 0.5624], ["Be", 0.3341, 0.2417, 0.5301], ["Be", 0.1787, 0.023, 0.5075], ["O", 0.4105, 0.5017, 0.3045], ["Be", 0.9611, 0.7926, 0.6599], ["O", 0.9984, 0.2729, 0.6753], ["O", 0.9781, 0.384, 0.8598], ["Be", 0.9688, 0.6859, 0.7579], ["O", 0.0599, 0.7342, 0.6971], ["Be", 0.7411, 0.7752, 0.7862], ["O", 0.1008, 0.8666, 0.4888], ["Be", 0.0043, 0.8038, 0.5443], ["O", 0.5207, 0.7556, 0.2467], ["O", 0.6783, 0.4699, 0.7362], ["O", 0.9995, 0.5859, 0.4876], ["Be", 0.3149, 0.2848, 0.64], ["O", 0.9533, 0.5825, 0.604], ["Be", 0.5459, 0.2337, 0.33], ["O", 0.4587, 0.2945, 0.6723], ["Be", 0.494, 0.0447, 0.4102], ["O", 0.511, 0.0849, 0.8315], ["Be", 0.2328, 0.5381, 0.4447], ["O", 0.063, 0.9179, 0.2309], ["O", 0.5518, 0.1184, 0.7175], ["Be", 0.2078, 0.1067, 0.7563], ["Be", 0.8554, 0.5694, 0.2999], ["O", 0.4334, 0.4661, 0.7521], ["O", 0.8649, 0.9357, 0.4984], ["O", 0.0573, 0.8861, 0.6033], ["Be", 0.8597, 0.0797, 0.3307], ["O", 0.3771, 0.3534, 0.5778], ["Be", 0.0778, 0.7281, 0.4577], ["Be", 0.3061, 0.878, 0.2983], ["O", 0.7037, 0.4625, 0.4608], ["Be", 0.631, 0.8896, 0.3945], ["O", 0.1781, 0.2879, 0.8578], ["O", 0.4999, 0.9906, 0.5868], ["Be", 0.1933, 0.8852, 0.7222], ["Be", 0.0445, 0.7691, 0.2335], ["O", 0.299, 0.7009, 0.4495], ["O", 0.5935, 0.2109, 0.5155], ["O", 0.4666, 0.9957, 0.2768], ["Be", 0.9095, 0.2473, 0.5267], ["O", 0.6493, 0.7203, 0.719], ["Be", 0.0626, 0.6188, 0.6515], ["Be", 0.6431, 0.9848, 0.6023], ["O", 0.576, 0.8154, 0.4583], ["Be", 0.8849, 0.0479, 0.4516], ["Be", 0.8168, 0.5967, 0.5981], ["O", 0.8563, 0.7278, 0.7639], ["Be", 0.5955, 0.3526, 0.6313], ["Be", 0.5841, 0.0093, 0.856], ["O", 0.9839, 0.2342, 0.3515], ["O", 0.6151, 0.6424, 0.5176], ["Be", 0.0166, 0.006, 0.6354], ["O", 0.3121, 0.0731, 0.5495], ["O", 0.1741, 0.2204, 0.7453], ["O", 0.1764, 0.1355, 0.6291], ["O", 0.2434, 0.2165, 0.3446], ["O", 0.8571, 0.3614, 0.5306], ["Be", 0.566, 0.3114, 0.4733], ["O", 0.9598, 0.8556, 0.3429], ["O", 0.9166, 0.9127, 0.6842], ["Be", 0.8537, 0.4451, 0.4656], ["Be", 0.1295, 0.2884, 0.4955], ["O", 0.1939, 0.637, 0.8348], ["O", 0.5869, 0.0025, 0.3786], ["Be", 0.5931, 0.6824, 0.4532], ["Be", 0.8183, 0.3513, 0.3421], ["Be", 0.6047, 0.4701, 0.2878], ["Be", 0.6272, 0.0853, 0.5065], ["O", 0.678, 0.2749, 0.629], ["O", 0.7528, 0.0846, 0.5365], ["O", 0.8727, 0.3768, 0.4085], ["O", 0.7191, 0.5337, 0.3378], ["Be", 0.9918, 0.3247, 0.4052], ["Be", 0.6903, 0.5568, 0.4044], ["O", 0.26, 0.4216, 0.4674], ["O", 0.4887, 0.3158, 0.2959], ["O", 0.1605, 0.5582, 0.6395], ["O", 0.3232, 0.7583, 0.331], ["O", 0.1104, 0.9474, 0.7571], ["O", 0.9706, 0.2196, 0.4639], ["Be", 0.2759, 0.3874, 0.7318], ["O", 0.164, 0.424, 0.7684], ["Be", 0.5681, 0.71, 0.5668], ["Be", 0.9484, 0.9032, 0.7536], ["O", 0.1587, 0.157, 0.5135], ["O", 0.8193, 0.9753, 0.3899], ["Be", 0.7694, 0.6906, 0.2341], ["O", 0.9383, 0.556, 0.7907], ["Be", 0.8869, 0.139, 0.6473], ["Be", 0.5075, 0.6318, 0.7606], ["Be", 0.4014, 0.9378, 0.6397], ["Be", 0.3704, 0.3438, 0.314], ["Be", 0.3213, 0.6601, 0.6317], ["O", 0.9974, 0.0798, 0.2849], ["Be", 0.2328, 0.6902, 0.3854], ["O", 0.6829, 0.2358, 0.3174], ["O", 0.38, 0.8012, 0.6648], ["O", 0.1288, 0.498, 0.3935], ["Be", 0.0481, 0.2585, 0.7375], ["O", 0.3602, 0.1429, 0.765], ["Be", 0.6667, 0.1644, 0.6709], ["O", 0.0867, 0.7096, 0.3894], ["Be", 0.8438, 0.8436, 0.3833], ["Be", 0.5068, 0.6084, 0.2527], ["Be", 0.8421, 0.2538, 0.8289], ["Be", 0.9506, 0.915, 0.2775], ["O", 0.6004, 0.6871, 0.8241], ["Be", 0.031, 0.531, 0.8343], ["Be", 0.7363, 0.6291, 0.7169], ["Be", 0.2447, 0.572, 0.7879], ["O", 0.2717, 0.4042, 0.6588], ["O", 0.7976, 0.6762, 0.6505], ["O", 0.4708, 0.9809, 0.4764], ["Be", 0.841, 0.0553, 0.8149], ["Be", 0.691, 0.5487, 0.5208], ["Be", 0.3314, 0.7759, 0.8235], ["Be", 0.0677, 0.333, 0.8263], ["Be", 0.3036, 0.1076, 0.3557], ["Be", 0.7111, 0.3186, 0.5638], ["Be", 0.8119, 0.9738, 0.5546], ["O", 0.8907, 0.6568, 0.2435], ["O", 0.4167, 0.6291, 0.591], ["Be", 0.746, 0.803, 0.6624], ["O", 0.7297, 0.0719, 0.6561], ["O", 0.3115, 0.8713, 0.7692], ["Be", 0.3833, 0.029, 0.7933], ["Be", 0.223, 0.0214, 0.6125], ["H", 0.1813, 0.6856, 0.25], ["H", 0.4791, 0.0114, 0.2352], ["H", 0.158, 0.992, 0.2378], ["H", 0.9747, 0.111, 0.2492], ["H", 0.1398, 0.2118, 0.8858], ["H", 0.518, 0.788, 0.8578], ["H", 0.1999, 0.2537, 0.821], ["H", 0.5903, 0.6161, 0.8514]]}, "definitions": "The barrier for holes is the channel's valence edge less the insulator's, and that for electrons is the insulator's conduction edge less the channel's. By our own rule, the glass's valence edge passes over one filled level for every 20 anions, which in oxides usually puts it 0.2 to 0.7 eV under the highest, and with nitrogen can put it further. Its conduction edge passes over up to as many empty levels that are spread over fewer than ten atoms.", "run_times": ["r²SCAN and HSE06 on the channel in our DFT code, 2 runs (3 to 12 atoms): 22 to 28 s each on 16 vCPUs (AMD EPYC, Intel Xeon).", "melt, quench and vibrations of the glass with PET-MAD, 6 runs (152 atoms): 3,662 to 5,825 s each on 4 vCPUs (AMD EPYC).", "r²SCAN relaxation of the glass in our DFT code, 6 runs (152 atoms): 61 to 230 s each on 16 vCPUs (AMD EPYC, Intel Xeon).", "levels of the glass in our DFT code, once with HSE06 and twice with dielectric-dependent PBE0, 6 runs (152 atoms): 126 to 235 s each on 16 vCPUs (AMD EPYC, Intel Xeon).", "melt and quench of the film with PET-MAD, 16 runs (180 atoms): 1,250 to 4,261 s each on 4 vCPUs (AMD EPYC, Intel Xeon).", "relaxation of the sheet on the film with PET-MAD and D3, 16 runs (216 atoms): 903 to 1,410 s each on 4 vCPUs (AMD EPYC).", "r²SCAN+rVV10 relaxation of the stack in our DFT code, 16 runs (216 atoms): 51 to 96 s each on 16 vCPUs (AMD EPYC, Intel Xeon)."]}